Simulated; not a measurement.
{"formula": "RaCeBr4", "space_group": "C2/c", "property": "magnetic ground state among collinear orders", "method": {"name": "r²SCAN+U (U = 1 eV on Ce)", "program": "dft", "known_error": "On oxides and halides of Ce and uranium we have tested it on only two measured magnets, which are too few to give its error."}, "notes": ["The moments are spins alone, and a site's is that within a sphere whose radius is about 0.4 of its atom's shortest bond.", "The values with spin–orbit coupling rest on a further run, with no atom moved and the spins started along c. All the others leave it out. A small change in Ce's spin doesn't show that the coupling matters little.", "Nearly all the compounds of Ra from which the hull is built are copies of like elements' compounds, so a missing competing phase is likelier than usual.", "In our tests on UO₂, CeO₂ and CeF₃, the gap in r²SCAN+U was about 1 to 3 eV too narrow (against the measured gaps in Chen and Kaltsoyannis, J. Phys. Chem. C 126, 11426, 2022; Lukens et al., Chemical Science, 2023; and Itoh et al., Journal of Luminescence, 2009)."], "caution": "Some of these results are doubtful; see the notes after them.", "values": {"magnetic_order": "antiferromagnetic", "kind_of_order_is_decided_in_this_method": true, "net_moment_μB_per_formula_unit": 0.0, "site_moments_μB": {"Ce": [1.35, -1.35]}, "with_spin_orbit": {"sizes_of_spin_moments_μB": {"Ce": 1.32}}, "without_it_on_the_same_k_points": {"sizes_of_spin_moments_μB": {"Ce": 1.35}}}, "structure": {"cell": {"a": 9.896, "b": 14.387, "c": 7.1, "beta": 121.65}, "sites": [["Ra", "4e", 0, 0.1371, 0.25], ["Ce", "4e", 0, 0.5017, 0.25], ["Br", "8f", 0.1117, 0.3295, 0.5777], ["Br", "8f", 0.2077, 0.0615, 0.7826]], "relaxed_in": "r²SCAN+U (U = 1 eV on Ce)", "starting_structure": "a guess, made by putting other elements into another crystal's structure, with its cell estimated from like compounds, by learned potentials and a fit to DFT's volumes"}, "ground_state": {"method": "r²SCAN+U", "program": "dft", "energy_above_hull_meV_per_atom": 0}, "notes_on_the_results": {"notes": ["By their coarse meshes of k-points, the list's energies can be several meV off.", "Spins are opposed in half of the Ce–Ce pairs at 3.55 Å. The spins form (1 1 −1) layers 3.1 Å apart, two up and two down.", "This is the lowest state found from ten collinear starts. The list's distances and energies, per Ce, are from rougher runs with fewer k-points, on the structure relaxed from parallel spins. With the two compared states relaxed and with the full k-points, this state lies 7.0 meV per Ce below parallel spins. The list leaves out further states, from 0.0 up.", "The electrons with a U may settle in several states, and this is the lowest that a search found in this cell. The orbitals with a U have less symmetry than the starting structure, and the atoms were free to follow. The moment on Ce is the spin alone, without the orbital moment, which opposes the spin and is usually larger. A run that starts from free atoms' orbitals, with high parallel spins, ends instead in another metallic state. That lies 2 meV per atom above the lowest state that a search of the orbitals finds, with both on a starting guess that a learned potential had relaxed and DFT hadn't."]}}